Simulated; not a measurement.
{"material": "amorphous SiO₂/largely crystalline HfO₂ with an oxide layer of 50% Mo and 50% Yb", "family": "dipole layers between amorphous silica and largely crystalline hafnia", "design": {"dopant": "Yb", "codopant": "Mo", "share": 50}, "added_cations_1e14_per_cm2": {"Mo": 3.63, "Yb": 3.63}, "method": "Learned potentials made this structure. NEP89 quenched the two films, and PET-MAD relaxed them, and then, with every mass set to 25 u, melted the middle of the stack at 5000 K, held it at 3200 K for 4.5 ps, cooled it to 1400 K in 9 ps and then to 100 K, and relaxed it. r²SCAN in VASP at 420 eV (PAW, Γ point, dipole correction) then relaxed it for up to 12 steps, towards 0.12 eV/Å. Atoms tagged 0 stayed where the potentials put them, and those tagged 2 moved as one body. A threshold shift is the vacuum step of a blank, which is the same stack with a layer of HfO₂, less this stack's. The learned potential is poor for open 4f shells, so it melted Lu in place of Yb, and only the DFT relaxation tells the two apart. There Yb is trivalent, with its 4f electrons held in the core, so their levels are left out of the gap. Our DFT code has no PAW file of Eu, Gd or Yb with 4f in the core, so VASP calculated these cells. The undoped ones are our DFT code's.", "check_against_measurements": "This method missed its check: for six elements, differences between mean shifts were 0.32 V off, where 0.25 was allowed and predicting no change gives 0.44. That supports a large change's direction, and not its size. The other quantities are unchecked. No measured shift was compared for Mo. No measured shift was compared for Yb.", "limits": "There is no silicon channel, gate metal or fixed charge, and the layer was put at the interface by hand. The potentials have no explicit long-range electrostatics. PET-MAD's energies favour large dipoles more than r²SCAN's do, so it probably exaggerates differences between layers. The slab's free faces can set its gap. The melt's height is fixed by an assumed volume for each oxide, which the added thickness mostly repeats.", "note": "This is one small glass. Its step scatters from glass to glass by 0.6 to 1.2 V, depending on the layer, so only the mean of many is a prediction. A state's shares are of its weight inside VASP's PAW spheres, and another division would give other shares.", "zero_of_the_shifts": "The blank only adds HfO₂ to HfO₂, which should shift nothing, yet its vacuum step lies 0.26 ± 0.05 V from that of the stack with no layer, for an unknown cause. So the zero of these shifts is unsure by about that much, and those from the blank were mostly more negative than the measured ones. This layer's mean shift is negative from the blank and positive from the stack with no layer, so the calculation doesn't show which way it moves a threshold.", "threshold_shift_of_all_cells_V": {"mean": -0.118, "standard_error": 0.078, "cells": 128, "mean_from_the_stack_with_no_layer": 0.147}, "r2SCAN": {"vacuum_step_hafnia_less_silica_eV": -0.065, "slab_gap_eV": 2.282, "highest_filled_state_shares": {"Si": 0.0, "O": 0.92, "Hf": 0.07, "Mo": 0.0, "Yb": 0.0}, "lowest_empty_state_shares": {"Si": 0.0, "O": 0.22, "Hf": 0.06, "Mo": 0.7, "Yb": 0.03}, "threshold_shift_V": -1.096, "largest_force_left_eV_per_angstrom": 0.083, "dopants": {"Mo": {"effective_coordination_number": 4.5, "oxygen_bond_angstrom": 1.833, "share_of_its_oxygens_on_Si": 0.0, "share_of_its_oxygens_on_Hf": 0.68}, "Yb": {"effective_coordination_number": 5.3, "oxygen_bond_angstrom": 2.19, "share_of_its_oxygens_on_Si": 0.25, "share_of_its_oxygens_on_Hf": 0.55}}, "Si_O_Si_bridges": 46, "oxygens_on_one_Si": 4, "O_O_bonds": 0}, "structure_from_the_learned_potentials": {"cell_angstrom": [10.5, 10.5, 30.0], "elements": "Si Si O O Si O Si O Si Si O O O O O O Si O O Si O O Si O O O O O Si O O O O Si O O Si Si O O Si O Si Si O O Si Si O O O O O O Si O O O O O O O Si O O Si O Si Si O O Si O O O O O O Hf O Hf O O O Hf O O O O O O O Hf O O Hf O O O Hf O Hf Hf Hf Hf O Hf O Hf Hf O Hf O O O O O Hf O O Hf Hf O O Hf Hf O O O O O O O O O Hf Hf O O O Hf O Hf Hf O Mo O O O O O Yb Yb Mo O O O O Mo O O O O O O Yb O O Yb Mo", "tags": "01010000111000011101111001001111111001100001110001010110001110011110111022211112211121111122122211112122122121122121211221212111121112221121111211111111111111111111111111", "positions_angstrom": [[4.026, 0.804, 6.046], [8.17, 3.59, 11.841], [7.85, 9.579, 5.2], [7.782, 6.47, 9.858], [6.425, 9.243, 5.958], [7.815, 1.216, 8.414], [9.622, 6.257, 5.875], [5.628, 2.714, 8.693], [4.931, 7.838, 10.776], [2.338, 1.565, 12.458], [1.516, 5.761, 11.909], [0.784, 2.546, 5.355], [5.471, 4.987, 5.406], [0.204, 5.222, 5.175], [9.85, 6.064, 7.494], [5.528, 7.708, 9.267], [6.844, 2.002, 9.52], [2.039, 9.931, 9.506], [6.724, 6.075, 7.467], [6.417, 6.373, 8.994], [0.514, 4.174, 9.641], [3.317, 4.009, 9.905], [1.855, 3.3, 9.997], [9.876, 7.841, 5.528], [8.093, 5.905, 5.366], [4.683, 9.367, 11.27], [2.8, 4.302, 5.294], [1.184, 4.244, 7.368], [7.559, 6.634, 11.476], [6.102, 0.995, 10.575], [1.316, 6.478, 9.214], [2.038, 1.982, 9.124], [7.42, 2.527, 12.84], [4.662, 4.009, 8.985], [5.599, 5.13, 9.632], [3.598, 0.368, 7.579], [8.024, 10.09, 8.323], [1.976, 6.719, 10.694], [2.257, 5.284, 14.424], [4.524, 2.376, 5.89], [1.084, 0.961, 5.658], [5.212, 10.276, 5.574], [9.383, 9.387, 5.77], [8.745, 9.362, 11.197], [9.71, 3.448, 12.11], [3.864, 1.275, 11.995], [1.238, 4.073, 5.756], [2.177, 0.593, 8.368], [4.113, 4.438, 7.547], [6.038, 0.322, 13.142], [6.049, 7.687, 5.559], [3.575, 6.949, 10.711], [2.629, 0.649, 5.177], [7.901, 9.467, 9.814], [7.569, 0.976, 13.266], [6.734, 9.429, 7.56], [9.28, 9.691, 7.375], [1.032, 0.646, 7.246], [7.701, 3.114, 10.327], [1.761, 2.82, 11.543], [1.567, 8.153, 11.49], [10.432, 10.447, 5.077], [4.257, 4.004, 5.989], [8.448, 0.05, 12.25], [6.034, 7.155, 11.764], [1.263, 9.661, 10.907], [10.208, 9.633, 10.595], [0.467, 5.274, 8.388], [5.168, 0.356, 11.741], [8.554, 7.883, 11.875], [0.938, 2.99, 20.715], [6.55, 6.152, 5.873], [5.474, 9.854, 24.111], [7.94, 8.435, 22.769], [2.924, 9.978, 24.225], [0.89, 4.911, 16.88], [4.528, 7.381, 19.544], [0.25, 1.142, 22.328], [1.796, 3.345, 18.974], [10.447, 10.005, 24.268], [9.776, 1.431, 23.915], [10.465, 7.903, 19.325], [0.114, 8.267, 22.149], [2.722, 1.406, 19.025], [9.543, 4.768, 23.782], [1.549, 0.208, 12.079], [9.478, 0.094, 19.319], [6.064, 7.515, 17.16], [2.874, 3.093, 16.564], [3.052, 0.263, 15.069], [3.036, 6.635, 24.152], [7.964, 4.583, 22.598], [4.339, 1.5, 20.338], [0.539, 3.094, 24.061], [8.409, 6.461, 24.242], [6.696, 10.039, 22.542], [10.012, 6.851, 16.908], [3.582, 7.738, 14.296], [5.286, 5.284, 21.981], [1.075, 6.566, 18.348], [5.504, 1.379, 22.306], [8.957, 8.244, 20.455], [4.179, 8.317, 23.663], [1.869, 3.09, 22.536], [7.124, 5.895, 18.003], [2.692, 8.344, 22.249], [1.58, 10.041, 22.618], [2.882, 5.103, 18.422], [4.231, 1.131, 23.916], [0.984, 0.283, 18.763], [2.207, 6.672, 20.401], [9.601, 8.11, 23.82], [0.349, 6.521, 24.124], [5.499, 8.303, 22.065], [2.769, 4.882, 22.308], [7.411, 9.886, 20.56], [5.756, 1.821, 24.923], [2.956, 5.164, 16.281], [4.4, 10.001, 20.166], [8.626, 3.041, 24.624], [6.905, 6.409, 22.725], [9.397, 4.448, 20.516], [8.015, 0.951, 23.194], [8.279, 2.007, 17.659], [4.298, 5.018, 23.817], [2.177, 9.187, 16.105], [8.517, 2.463, 20.338], [10.292, 6.039, 14.221], [0.43, 4.976, 19.366], [3.455, 3.095, 23.986], [0.189, 4.958, 22.168], [0.7, 10.483, 16.707], [8.047, 5.28, 16.152], [5.527, 6.847, 24.099], [2.709, 1.226, 22.394], [1.662, 6.545, 22.554], [4.176, 5.425, 20.096], [1.572, 10.004, 20.6], [5.987, 4.374, 24.603], [6.125, 1.584, 19.508], [1.782, 7.083, 13.644], [1.015, 8.534, 14.643], [2.968, 8.568, 20.069], [6.816, 2.888, 23.684], [3.607, 3.397, 20.336], [9.811, 5.405, 15.836], [10.087, 3.572, 15.218], [5.652, 5.012, 18.899], [4.48, 2.798, 14.192], [7.75, 5.17, 12.131], [1.912, 2.188, 13.881], [6.431, 10.343, 15.922], [9.881, 1.692, 16.219], [5.026, 7.625, 15.573], [6.335, 8.338, 14.681], [4.819, 5.787, 15.747], [2.384, 7.096, 16.684], [8.065, 0.816, 14.813], [3.718, 1.924, 15.426], [0.441, 2.173, 18.037], [7.63, 7.522, 19.132], [2.176, 9.064, 18.268], [8.434, 4.794, 18.892], [4.389, 9.14, 16.418], [8.597, 6.431, 21.216], [6.02, 8.901, 19.068], [5.128, 1.419, 16.389], [7.122, 10.241, 17.829], [0.774, 4.002, 13.287], [7.949, 1.192, 19.179]]}, "structure_after_r2SCAN": {"cell_angstrom": [10.5, 10.5, 30.0], "elements": "Si Si O O Si O Si O Si Si O O O O O O Si O O Si O O Si O O O O O Si O O O O Si O O Si Si O O Si O Si Si O O Si Si O O O O O O Si O O O O O O O Si O O Si O Si Si O O Si O O O O O O Hf O Hf O O O Hf O O O O O O O Hf O O Hf O O O Hf O Hf Hf Hf Hf O Hf O Hf Hf O Hf O O O O O Hf O O Hf Hf O O Hf Hf O O O O O O O O O Hf Hf O O O Hf O Hf Hf O Mo O O O O O Yb Yb Mo O O O O Mo O O O O O O Yb O O Yb Mo", "tags": "01010000111000011101111001001111111001100001110001010110001110011110111022211112211121111122122211112122122121122121211221212111121112221121111211111111111111111111111111", "positions_angstrom": [[4.026, 0.804, 6.046], [8.2, 3.593, 11.813], [7.85, 9.579, 5.2], [7.813, 6.438, 9.863], [6.425, 9.243, 5.958], [7.815, 1.216, 8.414], [9.622, 6.257, 5.875], [5.628, 2.714, 8.693], [4.964, 7.827, 10.75], [2.356, 1.517, 12.436], [1.569, 5.709, 11.822], [0.784, 2.546, 5.355], [5.471, 4.987, 5.406], [0.204, 5.222, 5.175], [9.85, 6.064, 7.494], [5.583, 7.713, 9.249], [6.85, 2.009, 9.511], [2.053, 9.927, 9.494], [6.724, 6.075, 7.467], [6.448, 6.361, 8.997], [0.515, 4.173, 9.633], [3.318, 4.008, 9.905], [1.856, 3.296, 9.986], [9.876, 7.841, 5.528], [8.093, 5.905, 5.366], [4.721, 9.352, 11.243], [2.8, 4.302, 5.294], [1.184, 4.244, 7.368], [7.58, 6.617, 11.481], [6.118, 0.991, 10.555], [1.345, 6.472, 9.165], [2.048, 1.998, 9.085], [7.46, 2.523, 12.812], [4.664, 4.009, 8.986], [5.607, 5.13, 9.624], [3.598, 0.368, 7.579], [8.024, 10.09, 8.323], [2.026, 6.693, 10.636], [2.36, 5.189, 14.287], [4.524, 2.376, 5.89], [1.084, 0.961, 5.658], [5.212, 10.276, 5.574], [9.383, 9.387, 5.77], [8.77, 9.339, 11.172], [9.745, 3.452, 12.025], [3.878, 1.231, 11.966], [1.238, 4.073, 5.756], [2.177, 0.593, 8.368], [4.113, 4.438, 7.547], [6.088, 0.308, 13.099], [6.049, 7.687, 5.559], [3.614, 6.947, 10.628], [2.629, 0.649, 5.177], [7.918, 9.447, 9.8], [7.616, 0.969, 13.205], [6.734, 9.429, 7.56], [9.28, 9.691, 7.375], [1.032, 0.646, 7.246], [7.702, 3.127, 10.307], [1.773, 2.762, 11.51], [1.619, 8.112, 11.446], [10.432, 10.447, 5.077], [4.257, 4.004, 5.989], [8.499, 0.076, 12.169], [6.044, 7.118, 11.738], [1.286, 9.617, 10.891], [10.237, 9.556, 10.568], [0.467, 5.274, 8.388], [5.194, 0.337, 11.713], [8.556, 7.88, 11.875], [1.072, 2.889, 20.482], [6.55, 6.152, 5.873], [5.531, 9.79, 23.868], [7.997, 8.371, 22.525], [2.982, 9.914, 23.981], [0.952, 4.839, 16.683], [4.563, 7.32, 19.291], [0.32, 1.077, 22.1], [1.871, 3.27, 18.748], [10.504, 9.942, 24.024], [9.833, 1.367, 23.671], [10.518, 7.849, 19.119], [0.178, 8.205, 21.919], [2.797, 1.329, 18.802], [9.6, 4.705, 23.538], [1.558, 0.165, 12.062], [9.557, 0.04, 19.147], [6.224, 7.57, 16.915], [3.021, 3.064, 16.49], [3.109, 0.24, 14.966], [3.093, 6.572, 23.909], [8.021, 4.519, 22.354], [4.394, 1.445, 20.127], [0.596, 3.03, 23.818], [8.466, 6.397, 23.999], [6.753, 9.976, 22.298], [10.02, 6.765, 16.793], [3.684, 7.617, 14.067], [5.349, 5.221, 21.734], [1.112, 6.478, 18.188], [5.561, 1.315, 22.062], [9.017, 8.204, 20.241], [4.236, 8.254, 23.42], [1.926, 3.026, 22.292], [7.159, 5.884, 17.763], [2.749, 8.281, 22.005], [1.638, 9.977, 22.375], [2.908, 5.074, 18.239], [4.288, 1.067, 23.672], [1.05, 0.217, 18.579], [2.245, 6.625, 20.179], [9.658, 8.046, 23.576], [0.406, 6.457, 23.88], [5.545, 8.24, 21.818], [2.826, 4.819, 22.064], [7.477, 9.843, 20.35], [5.814, 1.758, 24.68], [3.043, 5.13, 16.137], [4.458, 9.948, 19.981], [8.684, 2.977, 24.38], [6.962, 6.346, 22.482], [9.396, 4.428, 20.302], [8.072, 0.887, 22.95], [8.373, 1.955, 17.49], [4.356, 4.954, 23.574], [2.242, 9.143, 15.955], [8.579, 2.441, 20.153], [10.388, 5.989, 14.093], [0.454, 4.885, 19.155], [3.512, 3.031, 23.743], [0.246, 4.873, 21.93], [0.753, 10.393, 16.542], [8.067, 5.232, 15.95], [5.584, 6.783, 23.856], [2.766, 1.163, 22.151], [1.719, 6.481, 22.311], [4.247, 5.365, 19.854], [1.636, 9.934, 20.379], [6.044, 4.31, 24.36], [6.179, 1.547, 19.308], [1.83, 6.992, 13.562], [1.114, 8.519, 14.47], [3.038, 8.508, 19.863], [6.873, 2.824, 23.44], [3.699, 3.347, 20.081], [9.847, 5.339, 15.698], [10.098, 3.506, 15.071], [5.674, 4.978, 18.612], [4.5, 2.81, 14.07], [7.772, 5.159, 12.141], [1.931, 2.144, 13.854], [6.537, 10.183, 15.787], [9.955, 1.611, 16.053], [5.12, 7.554, 15.327], [6.431, 8.255, 14.417], [4.915, 5.734, 15.622], [2.396, 7.034, 16.461], [8.144, 0.75, 14.724], [3.82, 1.888, 15.325], [0.525, 2.097, 17.831], [7.66, 7.45, 18.981], [2.262, 9.008, 18.074], [8.432, 4.78, 18.692], [4.454, 9.057, 16.181], [8.681, 6.38, 21.009], [6.077, 8.844, 18.898], [5.275, 1.327, 16.175], [7.194, 10.193, 17.688], [0.824, 3.955, 13.23], [8.012, 1.143, 19.007]]}, "run_times": ["melt and quench of 2 cells with the learned potential PET-MAD, 64 runs (170 atoms): 2,215 to 4,688 s each on 4 vCPUs (AMD EPYC, Intel Xeon).", "r²SCAN relaxation in VASP, 128 runs (170 atoms): 1,305 to 7,396 s each on 16 vCPUs (AMD EPYC, Intel Xeon).", "HSE06 single point in VASP, 4 runs (170 atoms): 1,923 to 3,424 s each on 16 vCPUs (AMD EPYC, Intel Xeon)."]}